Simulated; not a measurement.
{"formula": "Rb2K2CdAs2", "space_group": "R-3m", "property": "band gap", "method": {"name": "HSE06, without phonons or spin–orbit coupling, but for the values that name the coupling", "program": "dft", "known_error": "In our tests on 150 semiconductors to which it gave 1 to 4 eV, HSE06 missed the measured gap by 0.3 eV on average, and was up to about 1 eV too narrow in ionic ones."}, "notes": ["Coordinates of k are in the reciprocal axes of the conventional cell."], "structure": {"cell": {"a": 5.922, "c": 27.468}, "sites": [["Rb", "6c", 0, 0, 0.3899], ["K", "6c", 0, 0, 0.2085], ["Cd", "3a", 0, 0, 0], ["As", "6c", 0, 0, 0.0903]], "relaxed_in": "r²SCAN+rVV10", "starting_structure": "a calculated one, made by putting other elements into a structure from the Materials Project or the Crystallography Open Database and relaxing it with the learned potential PET-OMat"}, "values": {"band_gap_eV": 1.19, "gap_type": "indirect", "valence_top_at": "zone-boundary point k = (0, 0.5, 1)", "conduction_bottom_at": "Γ", "least_direct_gap_eV": 1.37, "least_direct_gap_at": "Γ", "band_gap_with_spin_orbit_eV": 1.19}, "ground_state": {"method": "r²SCAN+rVV10", "program": "dft", "energy_above_hull_meV_per_atom": 6, "band_gap_eV": 0.86, "magnetic_order": "none"}, "notes_on_the_results": {"notes": ["Spin–orbit coupling doesn't change the gap in r²SCAN on this structure, and so is taken not to change HSE06's."]}, "run_times": {"this_property": ["HSE06 single point with band energies (7 atoms, 64 k-points, bands at 2 k-points): 27 s on 16 vCPUs (Intel Xeon).", "r²SCAN single point, 2 runs (7 atoms): 7 s (32 k-points) and 12 s (196 k-points) on 4 vCPUs (Intel Xeon).", "r²SCAN single point with band energies, 2 runs (7 atoms, 108 k-points): 10 s (bands at 8 k-points) and 19 s (bands at 69 k-points) on 4 vCPUs (Intel Xeon).", "r²SCAN+SOC single point with band energies (7 atoms, 64 k-points, with a search for the band edges over many further k-points): 12 s on 16 vCPUs (Intel Xeon).", "Together these used 14 vCPU-minutes.", "Of these, the runs added for a study of the band edges with spin–orbit coupling (methods run: r²SCAN, r²SCAN+SOC) used 6.4 vCPU-minutes.", "A calculation may also rest on runs that weren't added for it."]}}